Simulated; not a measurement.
{"formula": "NiPt5Cu6", "space_group": "Immm", "property": "electric field gradients and quadrupole couplings", "method": {"name": "r²SCAN", "program": "our DFT code", "known_error": "These runs use our DFT code's usual PAW data, as the ground state did."}, "notes": ["The gradients are for atoms at rest. Vzz is the tensor's principal value of largest size. A coupling is the size of eQVzz/h, for the isotope's tabulated quadrupole moment Q (Stone, IAEA, INDC(NDS)-0833, 2021). A site's number counts its element's sites in the structure's order.", "Spin–orbit coupling is left out, which can move the gradients at and beside Pt. In our tests it moved some heavy elements' by next to nothing, and Bi's in Bi₂Se₃ by over half.", "At Ni, Cu1 and Cu2, a coarser mesh of k-points may change the gradient by up to a quarter, or by 0.04 × 10²¹ V/m² where it is small.", "The gradients are those of the magnetic state, whose order, uneven filling of the orbitals or slight distortion can give a site a gradient or an asymmetry that the structure's symmetry forbids. Where it makes a site's atoms differ, the largest is given. An NQR line leaves out the hyperfine field of that order, which would split it.", "The remaining notes are on the crystal's structure and ground state.", "r²SCAN can give a metal moments that are too large, or that the real one lacks, and can choose the wrong order."], "caution": "Some of these results are doubtful; see the notes after them.", "values": {"sites": {"Ni": {"Vzz_1e21_V_per_m2": 3.97, "asymmetry": 0.16, "isotope": "61Ni", "quadrupole_coupling_size_MHz": 15.6, "highest_NQR_line_MHz": 7.81}, "Pt1": {"Vzz_1e21_V_per_m2": 3.9, "asymmetry": 0.2, "Vzz_axis": "along b"}, "Pt2": {"Vzz_1e21_V_per_m2": 4.73, "asymmetry": 0.57, "Vzz_axis": "along b"}, "Pt3": {"Vzz_1e21_V_per_m2": 2.89, "asymmetry": 0.42, "Vzz_axis": "along b"}, "Cu1": {"Vzz_1e21_V_per_m2": 1.62, "asymmetry": 0.64, "isotope": "63Cu", "quadrupole_coupling_size_MHz": 8.64, "highest_NQR_line_MHz": 4.6}, "Cu2": {"Vzz_1e21_V_per_m2": 1.28, "asymmetry": 0.85, "isotope": "63Cu", "quadrupole_coupling_size_MHz": 6.8, "highest_NQR_line_MHz": 3.78}}}, "structure": {"cell": {"a": 3.819, "b": 7.198, "c": 11.485}, "sites": [["Ni", "2a", 0, 0, 0], ["Pt", "2d", 0.5, 0, 0.5], ["Pt", "4i", 0, 0, 0.3314], ["Pt", "4j", 0.5, 0, 0.1583], ["Cu", "4h", 0, 0.2507, 0.5], ["Cu", "8l", 0, 0.2487, 0.1653]], "relaxed_in": "r²SCAN", "starting_structure": "a calculated one from the Alexandria database"}, "ground_state": {"method": "r²SCAN", "program": "our DFT code", "energy_above_hull_meV_per_atom": 48, "magnetic_order": "ferromagnetic", "kind_of_order_is_decided_in_this_method": false}, "notes_on_the_results": {"notes": ["At Pt1, a coarser mesh of k-points changes the gradient by 13%.", "At Pt2, a coarser mesh of k-points changes the gradient by 10%.", "At Pt3, a coarser mesh of k-points changes the gradient by 13%.", "By Löwdin's projections in our DFT code, Pt1's d orbitals hold 9.16 electrons, and dxy + dx²−y² − (dxz + dyz)/2 − dz² is −0.15, with z along the axis of Vzz; Pt2's d orbitals hold 9.17 electrons, and dxy + dx²−y² − (dxz + dyz)/2 − dz² is −0.13, with z along the axis of Vzz; Pt3's d orbitals hold 9.20 electrons, and dxy + dx²−y² − (dxz + dyz)/2 − dz² is −0.10, with z along the axis of Vzz. These counts move charge from anions to cations, so they compare only between sites with like neighbours, and to about 0.03 electron. A positive imbalance makes Vzz more positive, but uneven p orbitals, which aren't counted, often outweigh it.", "The gradient at Pt1, Pt2 and Pt3 is what is left of large parts that cancel.", "The gradient at Ni is less sure than the known error says. In our repeats of gradients over 0.3 × 10²¹ V/m² that passed our other checks, our DFT code's and VASP's sizes differed by over a quarter at 17 of 48 sites of Ni, against 4% of the sites of most other elements.", "We haven't compared a gradient at Pt1, Pt2 and Pt3 with measurement, so the known error doesn't cover it.", "Where the asymmetry is near 1, Vzz's sign and axis say little.", "The remaining notes are on the crystal's structure and ground state.", "The magnetic order is undecided, since the lowest states are too close to rank with confidence."]}, "run_times": {"this_property": ["Our DFT code, r²SCAN single point with electric field gradients (12 atoms, 1,152 k-points, spin-polarised): 1.7 min on 16 vCPUs (Intel Xeon).", "Our DFT code, r²SCAN single point with electric field gradients on a coarser k-mesh as a check (12 atoms, 540 k-points, spin-polarised): 95 s on 16 vCPUs (Intel Xeon).", "Our DFT code, r²SCAN single point (12 atoms, 768 k-points, spin-polarised): 1.7 min on 16 vCPUs (Intel Xeon).", "Together these used 79 vCPU-minutes."]}}